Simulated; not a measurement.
{"formula": "Ba6Pd2PtAu", "space_group": "R3", "property": "Bader charges", "method": {"name": "r²SCAN, with Bader's analysis of the density", "program": "our DFT code", "known_error": "In our tests on over 100 crystals, our DFT code's and VASP's mean charges of an element differed by 0.01 e in the median, and by about 0.3 e at most, in perchlorates, where our DFT code's match a calculation with all the electrons."}, "notes": ["A Bader charge is not an oxidation state: in a salt it's usually smaller, and in an alloy it also counts how the atoms share the space.", "Our own script averages the atoms' charges, and gives any maximum of the density on a bond between two like atoms of a non-metal or metalloid to those atoms.", "Electrons between the atoms, as in an electride, count as an atom's unless the density has a maximum there.", "The values leave out spin–orbit coupling."], "values": {"mean_charges_e": {"Ba": 1.05, "Pd": -1.58, "Pt": -1.75, "Au": -1.42}, "mean_basin_volumes_Å3": {"Ba": 37.4, "Pd": 45.3, "Pt": 45.0, "Au": 48.2}}, "structure": {"cell": {"a": 7.92, "c": 22.533}, "sites": [["Ba", "9b", 0.0029, 0.339, 0], ["Ba", "9b", 0.0254, 0.677, 0.4957], ["Pd", "3a", 0, 0, 0.4161], ["Pd", "3a", 0, 0, 0.9203], ["Pt", "3a", 0, 0, 0.7434], ["Au", "3a", 0, 0, 0.2425]], "relaxed_in": "r²SCAN", "starting_structure": "a calculated one from the Alexandria database"}, "ground_state": {"method": "r²SCAN", "program": "our DFT code", "energy_above_hull_meV_per_atom": 42, "magnetic_order": "none"}, "run_times": {"this_property": ["Our DFT code, r²SCAN single point with Bader charges (10 atoms, 245 k-points): 28 s on 16 vCPUs (AMD EPYC)."]}}